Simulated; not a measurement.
{"formula": "W2MoSe4S2", "space_group": "P3m1", "property": "effective masses", "method": {"name": "r²SCAN+rVV10 without spin–orbit coupling or phonons, as the bare bands' conductivity masses, averaged over each edge's carriers at 300 K", "program": "The DFT code and BoltzTraP2 26.3.1", "known_error": "In our tests against HSE06 with spin–orbit coupling, r²SCAN's mean masses were 8% off for the electrons of 12 semiconductors and 13% off for the holes of nine, which were mostly too light."}, "notes": ["A carrier's mass is the harmonic mean over directions.", "The distance to the next band is the least at one k-point, among the states within 0.1 eV of the edge.", "Spin–orbit coupling on its heavy atoms can change the masses markedly.", "Values are capped at 50 mₑ. A heavier mass is only rough, and the interpolation's noise can make it far too light.", "The remaining notes are on the crystal's structure and ground state.", "With spin–orbit coupling a gap in r²SCAN+rVV10 is usually too narrow, so it needn't be nearer the real one than the gap without."], "caution": "Some of these results are doubtful; see the notes after them.", "values": {"electron_mass_mₑ": 0.62, "electron_masses_by_direction_mₑ": {"in the ab plane": 0.41, "along c": "over 50"}, "electron_density_of_states_mass_mₑ": 1.4, "effective_density_of_conduction_states_at_300_K_per_cm3": 4.3e+19, "conduction_bottom_at": "K", "distance_to_the_next_conduction_band_eV": 1.28, "hole_mass_mₑ": 1.2, "hole_masses_by_direction_mₑ": {"in the ab plane": 0.88, "along c": 3.2}, "hole_density_of_states_mass_mₑ": 1.2, "effective_density_of_valence_states_at_300_K_per_cm3": 3.2e+19, "valence_top_at": "A", "distance_to_the_next_valence_band_eV": 0.11}, "structure": {"cell": {"a": 3.256, "c": 19.962}, "sites": [["W", "1a", 0, 0, 0], ["W", "1b", "1/3", "2/3", 0.3314], ["Mo", "1a", 0, 0, 0.6506], ["Se", "1a", 0, 0, 0.2471], ["Se", "1a", 0, 0, 0.4156], ["Se", "1b", "1/3", "2/3", 0.0842], ["Se", "1b", "1/3", "2/3", 0.9158], ["S", "1b", "1/3", "2/3", 0.574], ["S", "1b", "1/3", "2/3", 0.7273]], "relaxed_in": "r²SCAN+rVV10", "starting_structure": "a calculated one from the Alexandria database"}, "ground_state": {"method": "r²SCAN+rVV10", "program": "dft", "energy_above_hull_meV_per_atom": 41, "magnetic_order": "none"}, "notes_on_the_results": {"notes": ["Electrons, whose edge lies at K: 0.41 mₑ in the ab plane and over 100000 along c, with a harmonic mean of 0.62. Their density-of-states mass, with all bands and valleys, is 1.43 mₑ. At the edge's own wavevector, the next band lies 1.32 eV higher. Among the states within 0.1 eV of the edge, that vertical distance falls to about 1.28 eV.", "With spin–orbit coupling the conduction bottom is at H, so the electrons' masses may differ from these.", "With spin–orbit coupling the valence top is at H, so the holes' masses may differ from these.", "The remaining notes are on the crystal's structure and ground state.", "In r²SCAN+rVV10, a gap as narrow as this crystal's is often half the real one, or less."]}, "run_times": {"this_property": ["r²SCAN+rVV10 single point with band energies, 2 runs (9 atoms, 144 k-points): 10 s (bands at 1 k-point) and 12 s (bands at 48 k-points) on 4 vCPUs (AMD EPYC).", "r²SCAN+rVV10 single point with band energies, 4 runs (9 atoms, 144 k-points): from 10 s (bands at 112 k-points) to 25 s (bands at 320 k-points) on 16 vCPUs (AMD EPYC), summing to 68 s.", "BoltzTraP2, band interpolation and Boltzmann transport (9 atoms, 3 bands, 246 irreducible k-points): 6 s on 4 vCPUs (AMD EPYC).", "Together these used 20 vCPU-minutes."]}}